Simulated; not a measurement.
{"formula": "Si(SO4)2", "space_group": "C2/m", "property": "band gap under pressure", "method": {"name": "r²SCAN+rVV10, from cells of slightly less and more volume with the shape and atoms relaxed, at 0 K", "program": "dft", "known_error": "In our tests of r²SCAN on nine mostly stiff crystals without moments, the gap's dE/d ln V was on average 1.0 eV from the measured one and its dE/dP 7 meV per GPa, though a soft crystal's error per GPa can be many times that."}, "notes": ["Its molecules, chains or layers are only weakly bound to one another, so the modulus, and any slope per GPa, is rough.", "The remaining notes are on the crystal's structure and ground state.", "The gap in r²SCAN+rVV10 is typically 20 to 30% too narrow, by our tests."], "caution": "Some of these results are doubtful; see the notes after them.", "values": {"gap_slope_with_pressure_meV_per_GPa": -8.1, "gap_slope_with_log_volume_eV": 0.14, "least_direct_gap_slope_with_log_volume_eV": -0.06, "hydrostatic_bulk_modulus_GPa": 17.1}, "structure": {"cell": {"a": 8.756, "b": 6.89, "c": 4.324, "beta": 96.12}, "sites": [["Si", "2a", 0, 0, 0], ["S", "4i", 0.1969, 0, 0.65], ["O", "4i", 0.1589, 0, 0.3065], ["O", "4i", 0.357, 0, 0.7303], ["O", "8j", 0.1071, 0.1643, 0.7921]], "relaxed_in": "r²SCAN+rVV10", "starting_structure": "a calculated one from the Alexandria database"}, "ground_state": {"method": "r²SCAN+rVV10", "program": "dft", "energy_above_hull_meV_per_atom": 96, "band_gap_eV": 6.11, "magnetic_order": "none"}, "notes_on_the_results": {"notes": ["With 2% less and more volume (steps of 0.02 in ln V), and the shape and atoms relaxed, the pressure changes by +0.38 and −0.30 GPa, which is a bulk modulus of 17.1 GPa. Each 1% of volume changes a by 0.49%, b by 0.46% and c by 0.04%, and the angles too.", "The r²SCAN+rVV10 gap changes by −2 meV when squeezed and by +3 meV when stretched, so dE/d ln V is 0.14 eV and dE/dP is −8.1 meV per GPa.", "The least direct gap changes by +2 meV when squeezed and by 0 meV when stretched, so its dE/d ln V is −0.06 eV and its dE/dP is 3.7 meV per GPa. The two sides differ, so that slope is rough.", "A slope of under 1 eV in the volume is within the method's error, so even its sign is unsure.", "The remaining notes are on the crystal's structure and ground state.", "The crystal's relaxation moved far from the starting structure.", "The crystal lies 96 meV per atom above another structure of this formula, one from our own calculations in space group R-3, whose strongest bonds, judged by their lengths, form layers."]}, "run_times": {"this_property": ["r²SCAN+rVV10 relaxation in a fixed cell, 9 runs (11 atoms, 324 k-points): from 8 s (1 step) to 15 s (6 steps) on 16 vCPUs (AMD EPYC), summing to 99 s.", "r²SCAN+rVV10 single point with band energies, 3 runs (11 atoms, 64 k-points, bands at 81 k-points): 10 s each on 4 vCPUs (AMD EPYC), summing to 30 s.", "Together these used 28 vCPU-minutes."]}}